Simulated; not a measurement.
{"series": "AlN with n Mg on cation sites and n Si on cation sites, in a cell of 48 formula units, as a film at 0% strain", "what_changes": "the number n", "about": "These values are gathered from the members' own records, and the series may have further members that aren't given here. A pair of members is compared in the methods that have both. The methods disagree on it if two put it in opposite orders, each by more than any stated margin, and it's otherwise too close to tell if one is within that margin. Signs are counted likewise. A percentage is null where the mean size is within the margin. Agreement between methods doesn't show that they're right.", "quantities": [{"quantity": "the wurtzite phase's gap, in eV", "methods_and_checks": ["DFT, from structures that the learned potential PET-MAD proposed. Each semilocal functional has its own relaxations, and any other method is a single point on those of r²SCAN+rVV10. A film is a bulk cell, strained from its own composition's stress-free wurtzite phase. The gap counts a defect's level. The nearest checks against measurements follow. The HSE06 gap, against AlScN, AlBN, AlYN and ZnMgO films: 12% off on 13 values (mark 10%); the changes are 39% off; 7 of 8 go the right way. This missed our marks."], "members": [{"member": "n = 0 (Al48N48)", "r²SCAN+rVV10": 4.89, "r²SCAN": 4.9, "PBEsol": 4.11, "LDA": 4.42, "HSE06": 5.63, "G₀W₀@r²SCAN": 6.42}, {"member": "n = 4 (Al40Mg4Si4N48)", "r²SCAN+rVV10": 4.18, "r²SCAN": 4.19, "PBEsol": 3.47, "LDA": 3.72, "HSE06": 4.96}, {"member": "n = 8 (Al32Mg8Si8N48)", "r²SCAN+rVV10": 3.49, "r²SCAN": 3.49, "PBEsol": 2.83, "LDA": 3.07, "HSE06": 4.3}], "agreement": {"margin": 0.03, "all methods": {"on_each_member's_sign": {"agree": 3, "disagree": 0}, "on_each_pair's_order": {"agree": 3, "disagree": 0}}, "r²SCAN against r²SCAN+rVV10": {"on_each_member's_sign": {"agree": 3, "disagree": 0}, "on_each_pair's_order": {"agree": 3, "disagree": 0}, "mean_difference": 0.00667, "mean_absolute_difference_as_percent_of_the_mean_size": 0.2, "mean_absolute_difference_in_changes_between_members_as_percent_of_their_mean_size": 0.7}, "PBEsol against r²SCAN+rVV10": {"on_each_member's_sign": {"agree": 3, "disagree": 0}, "on_each_pair's_order": {"agree": 3, "disagree": 0}, "mean_difference": -0.717, "mean_absolute_difference_as_percent_of_the_mean_size": 17.1, "mean_absolute_difference_in_changes_between_members_as_percent_of_their_mean_size": 8.6}, "LDA against r²SCAN+rVV10": {"on_each_member's_sign": {"agree": 3, "disagree": 0}, "on_each_pair's_order": {"agree": 3, "disagree": 0}, "mean_difference": -0.45, "mean_absolute_difference_as_percent_of_the_mean_size": 10.7, "mean_absolute_difference_in_changes_between_members_as_percent_of_their_mean_size": 3.6}, "HSE06 against r²SCAN+rVV10": {"on_each_member's_sign": {"agree": 3, "disagree": 0}, "on_each_pair's_order": {"agree": 3, "disagree": 0}, "mean_difference": 0.777, "mean_absolute_difference_as_percent_of_the_mean_size": 18.6, "mean_absolute_difference_in_changes_between_members_as_percent_of_their_mean_size": 5.0}}}, {"quantity": "the barrier to uniform reversal by the layered hexagonal structure, in meV per formula unit", "methods_and_checks": ["DFT, from structures that the learned potential PET-MAD proposed. Each semilocal functional has its own relaxations, and any other method is a single point on those of r²SCAN+rVV10. A film is a bulk cell, strained from its own composition's stress-free wurtzite phase. A barrier is its top over the starting state, so it leaves out the larger climb from any lower structure on the way. Barriers have no measured values. The nearest checks against measurements follow, for r²SCAN+rVV10. The steepest slope of a uniform reversal's energy against its polarisation, in stress-free cells, against alloy films' coercive fields: 4.0 times as large on 9 values (mark 50%). This missed our marks. In clamped AlScN it's 6 times. Films switch by nuclei and moving walls. That slope's relative changes, against those of coercive fields: the changes are 39% off; 12 of 14 go the right way. This met our marks."], "members": [{"member": "n = 0 (Al48N48)", "r²SCAN+rVV10": 434.9, "r²SCAN": 440.3, "PBEsol": 397.0, "LDA": 405.3, "HSE06": 431.1, "RPA@r²SCAN": 435.8}, {"member": "n = 4 (Al40Mg4Si4N48)", "r²SCAN+rVV10": 420.5, "r²SCAN": 426.4, "PBEsol": 382.4, "LDA": 387.6, "HSE06": 417.6}, {"member": "n = 8 (Al32Mg8Si8N48)", "r²SCAN+rVV10": 433.4, "r²SCAN": 438.6, "PBEsol": 395.2, "LDA": 400.7, "HSE06": 432.1}], "agreement": {"margin": 2.0, "all methods": {"on_each_member's_sign": {"agree": 3, "disagree": 0}, "on_each_pair's_order": {"agree": 2, "disagree": 0, "too_close_to_tell": 1}}, "r²SCAN against r²SCAN+rVV10": {"on_each_member's_sign": {"agree": 3, "disagree": 0}, "on_each_pair's_order": {"agree": 2, "disagree": 0, "too_close_to_tell": 1}, "mean_difference": 5.5, "mean_absolute_difference_as_percent_of_the_mean_size": 1.3, "mean_absolute_difference_in_changes_between_members_as_percent_of_their_mean_size": 4.9}, "PBEsol against r²SCAN+rVV10": {"on_each_member's_sign": {"agree": 3, "disagree": 0}, "on_each_pair's_order": {"agree": 2, "disagree": 0, "too_close_to_tell": 1}, "mean_difference": -38.1, "mean_absolute_difference_as_percent_of_the_mean_size": 8.9, "mean_absolute_difference_in_changes_between_members_as_percent_of_their_mean_size": 2.1}, "LDA against r²SCAN+rVV10": {"on_each_member's_sign": {"agree": 3, "disagree": 0}, "on_each_pair's_order": {"agree": 2, "disagree": 0, "too_close_to_tell": 1}, "mean_difference": -31.7, "mean_absolute_difference_as_percent_of_the_mean_size": 7.4, "mean_absolute_difference_in_changes_between_members_as_percent_of_their_mean_size": 22.9}, "HSE06 against r²SCAN+rVV10": {"on_each_member's_sign": {"agree": 3, "disagree": 0}, "on_each_pair's_order": {"agree": 2, "disagree": 0, "too_close_to_tell": 1}, "mean_difference": -2.67, "mean_absolute_difference_as_percent_of_the_mean_size": 0.6, "mean_absolute_difference_in_changes_between_members_as_percent_of_their_mean_size": 17.4}}}, {"quantity": "the barrier on the lowest free path found, in meV per formula unit", "methods_and_checks": ["DFT, from structures that the learned potential PET-MAD proposed. Each semilocal functional has its own relaxations, and any other method is a single point on those of r²SCAN+rVV10. A film is a bulk cell, strained from its own composition's stress-free wurtzite phase. A barrier is its top over the starting state, so it leaves out the larger climb from any lower structure on the way. On a free path the rows of atoms needn't reverse in step, so its barrier depends on the cell's size. The main method is r²SCAN+rVV10. The other methods have only the saddle that is highest in the main one. Barriers have no measured values. The nearest checks against measurements follow, for r²SCAN+rVV10. The steepest slope of a uniform reversal's energy against its polarisation, in stress-free cells, against alloy films' coercive fields: 4.0 times as large on 9 values (mark 50%). This missed our marks. In clamped AlScN it's 6 times. Films switch by nuclei and moving walls. That slope's relative changes, against those of coercive fields: the changes are 39% off; 12 of 14 go the right way. This met our marks."], "members": [{"member": "n = 0 (Al48N48)", "r²SCAN+rVV10": 95.9, "r²SCAN": 92.2, "PBEsol": 93.6, "LDA": 97.3, "HSE06": 93.0}, {"member": "n = 4 (Al40Mg4Si4N48)", "r²SCAN+rVV10": 83.1, "r²SCAN": 79.6, "PBEsol": 81.2, "LDA": 84.4, "HSE06": 80.1}, {"member": "n = 8 (Al32Mg8Si8N48)", "r²SCAN+rVV10": 87.0, "r²SCAN": 84.2, "PBEsol": 84.8, "LDA": 87.6, "HSE06": 85.5}], "agreement": {"margin": 2.0, "all methods": {"on_each_member's_sign": {"agree": 3, "disagree": 0}, "on_each_pair's_order": {"agree": 3, "disagree": 0}}, "r²SCAN against r²SCAN+rVV10": {"on_each_member's_sign": {"agree": 3, "disagree": 0}, "on_each_pair's_order": {"agree": 3, "disagree": 0}, "mean_difference": -3.33, "mean_absolute_difference_as_percent_of_the_mean_size": 3.8, "mean_absolute_difference_in_changes_between_members_as_percent_of_their_mean_size": 7.0}, "PBEsol against r²SCAN+rVV10": {"on_each_member's_sign": {"agree": 3, "disagree": 0}, "on_each_pair's_order": {"agree": 3, "disagree": 0}, "mean_difference": -2.13, "mean_absolute_difference_as_percent_of_the_mean_size": 2.4, "mean_absolute_difference_in_changes_between_members_as_percent_of_their_mean_size": 3.1}, "LDA against r²SCAN+rVV10": {"on_each_member's_sign": {"agree": 3, "disagree": 0}, "on_each_pair's_order": {"agree": 3, "disagree": 0}, "mean_difference": 1.1, "mean_absolute_difference_as_percent_of_the_mean_size": 1.2, "mean_absolute_difference_in_changes_between_members_as_percent_of_their_mean_size": 6.2}, "HSE06 against r²SCAN+rVV10": {"on_each_member's_sign": {"agree": 3, "disagree": 0}, "on_each_pair's_order": {"agree": 3, "disagree": 0}, "mean_difference": -2.47, "mean_absolute_difference_as_percent_of_the_mean_size": 2.8, "mean_absolute_difference_in_changes_between_members_as_percent_of_their_mean_size": 11.7}}}, {"quantity": "the polarisation that reverses by the layered hexagonal structure, in μC/cm²", "methods_and_checks": ["DFT, from structures that the learned potential PET-MAD proposed. Each semilocal functional has its own relaxations, and any other method is a single point on those of r²SCAN+rVV10. A film is a bulk cell, strained from its own composition's stress-free wurtzite phase. The nearest checks against measurements follow, for r²SCAN+rVV10. The polarisation, against the remanent one of AlScN, AlBN, AlYN, AlGdN, GaScN and ZnMgO films: 7% off on 15 values (mark 10%); the changes are 37% off; 6 of 6 go the right way. This met our marks."], "members": [{"member": "n = 0 (Al48N48)", "r²SCAN+rVV10": 134.9, "r²SCAN": 134.7, "PBEsol": 133.8, "LDA": 136.0}, {"member": "n = 4 (Al40Mg4Si4N48)", "r²SCAN+rVV10": 135.2, "r²SCAN": 135.0, "PBEsol": 134.0, "LDA": 136.2}, {"member": "n = 8 (Al32Mg8Si8N48)", "r²SCAN+rVV10": 134.4, "r²SCAN": 134.2, "PBEsol": 133.3, "LDA": 135.5}], "agreement": {"margin": 0.3, "all methods": {"on_each_member's_sign": {"agree": 3, "disagree": 0}, "on_each_pair's_order": {"agree": 2, "disagree": 0, "too_close_to_tell": 1}}, "r²SCAN against r²SCAN+rVV10": {"on_each_member's_sign": {"agree": 3, "disagree": 0}, "on_each_pair's_order": {"agree": 2, "disagree": 0, "too_close_to_tell": 1}, "mean_difference": -0.2, "mean_absolute_difference_as_percent_of_the_mean_size": 0.1, "mean_absolute_difference_in_changes_between_members_as_percent_of_their_mean_size": 0.0}, "PBEsol against r²SCAN+rVV10": {"on_each_member's_sign": {"agree": 3, "disagree": 0}, "on_each_pair's_order": {"agree": 2, "disagree": 0, "too_close_to_tell": 1}, "mean_difference": -1.13, "mean_absolute_difference_as_percent_of_the_mean_size": 0.8, "mean_absolute_difference_in_changes_between_members_as_percent_of_their_mean_size": 12.5}, "LDA against r²SCAN+rVV10": {"on_each_member's_sign": {"agree": 3, "disagree": 0}, "on_each_pair's_order": {"agree": 2, "disagree": 0, "too_close_to_tell": 1}, "mean_difference": 1.07, "mean_absolute_difference_as_percent_of_the_mean_size": 0.8, "mean_absolute_difference_in_changes_between_members_as_percent_of_their_mean_size": 12.5}}}]}